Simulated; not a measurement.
{"material": "amorphous Al₄₈Y₃₇Hf₁₅ oxide", "family": "amorphous high-κ oxides", "design": {"base": "Al", "second": "Y", "second_percent": 37, "third": "Hf", "third_percent": 15, "fourth": null, "fourth_percent": 0, "nitrogen": 0}, "nominal_atomic_percent": {"Al": 18.64, "Hf": 5.83, "O": 61.17, "Y": 14.37}, "method": "One cell of this glass, which learned potentials quenched from the melt and DFT then relaxed. One cell's values scatter about the glass's. Springs kept the hot anions from pairing. So fast a quench leaves more disorder than a real glass has, and the composition may really crystallise or unmix. VASP then calculated the cells in r²SCAN+rVV10 at one k-point, without spin. A cell counts as relaxed if no force is over 0.15 eV/Å. A learned potential proposes how the ions follow a strain or a field, and directions in which it slides are pinned. That can leave one cell's modulus a fifth too high. The moduli are Voigt's averages, an upper bound. Neighbours are counted within 1.32 times the cation's usual distance to its three nearest anions, and their means are over the cations. The mean bond length averages each kind of bond's median. The formation energy is from the elements' crystals and molecules, whose runs had their own cutoff and k-meshes, with no correction. The electrons' responses are plain r²SCAN's. The spectrum is of independent electrons on a finer mesh, with the empty bands raised by HSE06's shift. Tauc's line is fitted where α is 30,000 to 200,000 per cm, and no gap is given where it ends well below the cells' lowest transitions. The index is at 633 nm, from ε∞ in a finite field, with that spectrum's dispersion.", "check_against_measurements": {"summary": "Against measurements on dense films and bulk glasses of oxides and oxynitrides, this method's mean error, and its root-mean-square error in a change, were: density 1% low and 5% (45 cases); Young's modulus 18% low and 21% (29 cases); index 1% high and 3% (34 cases); dielectric constant κ 3% low and 37% (76 cases); Tauc gap 13% low and 23% (31 cases, and 1 with no value). Over amorphous materials of all sorts, they were 1% high and 2% for 50 bond lengths, and 1% high and 13% for 53 coordination numbers. No formation energy or thermal conductivity was compared.", "properties": {"density": {"bar": "met", "least_change_taken_as_resolved": "12%"}, "Young's modulus": {"bar": "missed, with an error in a change of 21% (23% among films), against a bar of 11% and 64% for predicting no change", "least_change_taken_as_resolved": "26%"}, "refractive index": {"bar": "missed, with an error in a change of 4.1% among films, against a bar of 3.5% and 19% for predicting no change", "least_change_taken_as_resolved": "7%"}, "dielectric constant κ": {"bar": "missed, with an error in a change of 37% (45% among films), against a bar of 15% and 90% for predicting no change", "least_change_taken_as_resolved": "57%"}, "Tauc gap": {"bar": "missed, with an error in a change of 23%, against a bar of 9% and 39% for predicting no change", "least_change_taken_as_resolved": "26%"}, "mean bond length": {"bar": "missed, with an error in a change of 2.7% among films, against a bar of 2% and 22% for predicting no change", "least_change_taken_as_resolved": "4%"}, "mean coordination number": {"bar": "missed, with an error in a change of 13% (15% among films), against a bar of 10% and 69% for predicting no change", "least_change_taken_as_resolved": "17%"}}}, "atoms_in_the_cell": {"Al": 19, "Hf": 6, "O": 63, "Y": 15}, "density_g_per_cm3": 5.324, "youngs_modulus_gpa": 129.723, "mean_coordination": 5.65, "mean_bond_length_angstrom": 2.096, "formation_energy_ev_per_atom": -3.565, "bulk_modulus_gpa": 112.13, "shear_modulus_gpa": 49.619, "failures": [], "structure_from_the_learned_potential": {"cubic_cell_side_angstrom": 10.712, "positions_angstrom": {"Al": [[8.721, 2.227, 7.859], [0.833, 4.452, 1.848], [2.874, 8.21, 2.208], [7.318, 2.854, 5.203], [4.202, 3.283, 5.633], [8.64, 6.806, 8.379], [2.326, 4.852, 7.822], [7.991, 4.144, 2.453], [5.143, 1.006, 3.581], [6.205, 0.452, 8.311], [2.861, 1.944, 1.182], [8.641, 7.783, 3.664], [10.18, 1.376, 5.424], [3.232, 9.424, 8.447], [9.93, 6.903, 1.016], [1.25, 2.466, 7.152], [0.409, 10.68, 7.907], [0.779, 6.6, 3.554], [6.016, 7.973, 8.594]], "Hf": [[3.661, 10.297, 5.692], [5.691, 8.661, 3.576], [3.33, 6.895, 5.335], [1.222, 9.716, 0.141], [9.974, 1.693, 0.297], [3.193, 6.585, 10.035]], "O": [[10.555, 1.112, 3.701], [10.493, 10.003, 6.329], [6.834, 8.168, 5.203], [6.63, 8.243, 10.265], [5.866, 3.759, 5.897], [3.728, 4.859, 8.93], [3.652, 1.186, 2.556], [7.845, 0.737, 7.719], [9.852, 5.817, 7.591], [0.371, 4.883, 3.509], [1.979, 0.209, 4.923], [4.219, 2.311, 0.162], [3.056, 3.243, 7.002], [2.344, 3.5, 1.954], [6.289, 4.378, 1.958], [8.283, 3.527, 6.748], [5.025, 6.526, 3.969], [8.998, 2.716, 9.522], [1.049, 7.641, 4.952], [9.061, 0.114, 1.085], [1.401, 9.223, 8.669], [4.703, 6.149, 6.558], [10.395, 0.168, 9.55], [8.945, 6.529, 10.102], [8.082, 4.198, 4.24], [4.393, 0.024, 7.705], [8.924, 6.648, 5.003], [6.524, 9.414, 7.832], [4.277, 8.003, 9.028], [1.881, 5.768, 6.362], [6.474, 2.115, 3.769], [0.592, 2.871, 5.538], [9.161, 8.439, 8.017], [0.683, 5.879, 0.822], [8.332, 2.582, 1.606], [3.638, 8.709, 4.278], [4.07, 1.64, 5.076], [1.528, 6.207, 8.879], [6.942, 6.586, 7.906], [1.677, 9.522, 2.19], [10.292, 1.598, 7.282], [2.402, 8.031, 0.424], [5.48, 10.369, 4.784], [5.692, 2.271, 8.482], [1.349, 1.123, 0.641], [8.882, 9.504, 4.06], [3.013, 8.6, 6.762], [7.265, 7.699, 2.555], [1.111, 3.631, 8.436], [3.267, 10.397, 10.028], [10.289, 8.535, 0.285], [8.757, 5.547, 1.688], [2.473, 6.635, 2.992], [1.906, 0.917, 7.688], [0.001, 3.457, 0.722], [6.73, 4.595, 9.919], [10.212, 7.536, 2.745], [6.603, 0.387, 10.097], [6.105, 10.544, 2.4], [4.573, 8.403, 1.873], [4.465, 5.956, 0.646], [8.423, 1.365, 5.228], [3.362, 4.113, 4.388]], "Y": [[9.891, 4.778, 5.563], [3.574, 1.83, 8.858], [2.066, 2.203, 3.953], [8.177, 0.722, 3.0], [8.152, 9.67, 6.282], [5.708, 4.55, 8.077], [0.65, 7.632, 7.199], [6.485, 2.701, 0.096], [6.654, 6.042, 5.355], [8.545, 9.56, 10.01], [6.824, 6.256, 0.691], [0.455, 9.65, 3.991], [4.206, 4.958, 2.558], [10.446, 4.803, 9.677], [5.139, 9.903, 0.475]]}}, "structure_relaxed_by_dft": {"cubic_cell_side_angstrom": 10.698, "positions_angstrom": {"Al": [[8.684, 2.239, 7.873], [0.866, 4.469, 1.835], [2.865, 8.195, 2.208], [7.322, 2.836, 5.198], [4.194, 3.28, 5.615], [8.633, 6.819, 8.339], [2.349, 4.863, 7.812], [8.034, 4.128, 2.435], [5.146, 0.993, 3.592], [6.174, 0.449, 8.307], [2.882, 1.938, 1.19], [8.631, 7.746, 3.639], [10.167, 1.283, 5.482], [3.209, 9.404, 8.433], [9.949, 6.906, 0.987], [1.246, 2.499, 7.15], [0.386, 0.023, 7.902], [0.764, 6.604, 3.578], [5.978, 7.948, 8.568]], "Hf": [[3.649, 10.273, 5.685], [5.691, 8.651, 3.57], [3.324, 6.861, 5.311], [1.22, 9.734, 0.141], [9.955, 1.702, 0.319], [3.165, 6.557, 10.058]], "O": [[10.51, 1.109, 3.699], [10.421, 10.215, 6.251], [6.823, 8.138, 5.19], [6.61, 8.219, 10.232], [5.862, 3.747, 5.864], [3.736, 4.856, 8.937], [3.675, 1.181, 2.557], [7.835, 0.726, 7.759], [9.831, 5.79, 7.577], [0.382, 4.886, 3.495], [1.974, 0.185, 4.896], [4.229, 2.322, 0.167], [3.066, 3.263, 6.995], [2.357, 3.492, 1.95], [6.325, 4.362, 1.962], [8.243, 3.527, 6.749], [5.018, 6.493, 3.966], [8.95, 2.732, 9.543], [1.019, 7.659, 4.966], [9.045, 0.099, 1.088], [1.369, 9.249, 8.624], [4.675, 6.12, 6.555], [10.375, 0.195, 9.55], [8.941, 6.542, 10.064], [8.153, 4.109, 4.208], [4.364, 0.024, 7.704], [8.91, 6.591, 4.954], [6.48, 9.398, 7.812], [4.242, 7.977, 9.03], [1.873, 5.743, 6.334], [6.47, 2.101, 3.766], [0.593, 2.823, 5.531], [9.175, 8.449, 7.949], [0.731, 5.876, 0.771], [8.342, 2.56, 1.602], [3.646, 8.692, 4.276], [4.054, 1.629, 5.068], [1.542, 6.223, 8.841], [6.932, 6.582, 7.875], [1.691, 9.53, 2.185], [10.275, 1.686, 7.35], [2.406, 8.051, 0.417], [5.495, 10.352, 4.81], [5.68, 2.26, 8.467], [1.356, 1.135, 0.661], [8.85, 9.466, 4.052], [2.999, 8.574, 6.758], [7.253, 7.67, 2.537], [1.141, 3.654, 8.451], [3.239, 10.392, 10.011], [10.283, 8.535, 0.271], [8.786, 5.533, 1.657], [2.456, 6.635, 3.008], [1.901, 0.939, 7.658], [0.009, 3.462, 0.745], [6.721, 4.585, 9.908], [10.211, 7.532, 2.723], [6.563, 0.374, 10.093], [6.094, 10.5, 2.407], [4.565, 8.362, 1.881], [4.46, 5.94, 0.672], [8.401, 1.338, 5.258], [3.343, 4.125, 4.386]], "Y": [[9.895, 4.735, 5.552], [3.554, 1.853, 8.852], [2.03, 2.185, 3.94], [8.182, 0.721, 3.016], [8.086, 9.691, 6.251], [5.714, 4.529, 8.063], [0.68, 7.581, 7.209], [6.493, 2.681, 0.1], [6.646, 6.025, 5.359], [8.52, 9.574, 9.98], [6.822, 6.244, 0.69], [0.429, 9.648, 3.949], [4.244, 4.91, 2.561], [10.396, 4.78, 9.662], [5.117, 9.85, 0.469]]}}, "run_times": ["melt and quench on the learned potential PET-MAD-S 1.6 (with VASP's single points, to correct its pressure), 6 runs (98 to 103 atoms): 5,166 to 5,894 s each on 4 vCPUs (AMD EPYC).", "r²SCAN+rVV10 relaxation in VASP, 6 runs (98 to 103 atoms): 209 to 629 s each on 16 vCPUs (AMD EPYC, Intel Xeon).", "r²SCAN response to a field in VASP, 4 runs (98 to 103 atoms): 792 to 2,209 s each on 16 vCPUs (AMD EPYC, Intel Xeon).", "r²SCAN+rVV10 force constants in VASP, 4 runs (98 to 103 atoms): 320 to 910 s each on 16 vCPUs (AMD EPYC, Intel Xeon).", "r²SCAN+rVV10 elastic constants in VASP, 6 runs (98 to 103 atoms): 782 to 2,057 s each on 16 vCPUs (AMD EPYC, Intel Xeon).", "HSE06 levels in VASP, 4 runs (98 to 103 atoms): 120 to 396 s each on 16 vCPUs (AMD EPYC, Intel Xeon).", "r²SCAN optical spectrum in VASP, 4 runs (98 to 103 atoms): 516 to 937 s each on 16 vCPUs (AMD EPYC, Intel Xeon)."]}